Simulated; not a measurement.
{"formula": "Sr3PtO6", "space_group": "R-3", "property": "lattice thermal conductivity", "of": {"temperature_K": 300}, "method": {"name": "the phonons' Boltzmann equation with three-phonon, four-phonon and isotope scattering but none by electrons or spins, and wave-like tunnelling between branches, on forces from r²SCAN", "program": "The DFT code, phono3py 4.13 and FourPhonon 1.3, with our own scripts for the force constants", "known_error": "In our test on six metals, against the lattice's part in published calculations that have the electrons' scattering, three came within 15% and three were about 2 to 4 times too high, and four carbides and nitrides that we checked for their high values were 4 to 9 times too high."}, "notes": ["The crystal is taken as perfectly ordered, and any mixing of its elements on one kind of site, as in a solid solution, would usually lower the conductivity, and greatly if their masses differ widely.", "The conductivity is a mean over directions, for the perfect lattice as it is at 0 K, whether or not that survives to this temperature.", "The force constants were fitted to the forces in 70 randomly displaced supercells, without the long-range forces of Born charges, which need a gap.", "The forces are those of the ferromagnetic state that was calculated, at 0 K. Heat that the spins carry is left out, and so is their scattering of phonons. That scattering would lower the lattice's part, above all where the spins are disordered.", "In r²SCAN the crystal has no gap, or one of under 0.1 eV. Heat that electrons carry, which is most of a good metal's, is left out, and so is their scattering of phonons. In our test, InAs, InSb and black phosphorus, whose calculated gaps are under 0.1 eV, came within 13% of their measured conductivities. Cu, TiC and θ-TaN came within 15% of the lattice's part in published calculations that have that scattering, but W was 4 times as high. Al was about 2 to 3.5 times as high as published even without it. TiN, HfN, TaC and NbC, which were checked for their high values, were 4 to 9 times as high as published lattice parts.", "The strongest bonds set the cubic forces' share, which says little of a loosely held atom.", "The carriers' medians are weighted by the heat that each mode carries, and that of the free path needn't be the product of the other two. These medians follow whichever modes still carry the heat, so more scattering can raise them.", "Branches are counted from the lowest at each wavevector.", "The phonons' mesh has 375 wavevectors, and a listed mode's share of the heat is that of all its equivalent wavevectors together. The modes nearest Γ also stand for the longer waves that the mesh misses, so their shares, and those of the lowest frequencies, depend on the mesh.", "Tunnelling between branches is in the conductivity, and is left out of the shares of the heat and of the medians.", "An element's sites are numbered in the order in which the structure lists them.", "The heat capacity and the diffusivity too are the vibrations' alone.", "The supercells' electrons are smeared by 0.2 eV, which weakens any anomaly that comes from the Fermi surface.", "Wavevectors q are in the reciprocal axes of the conventional cell.", "The values leave out spin–orbit coupling.", "The remaining notes are on the crystal's structure and ground state.", "Without a U, r²SCAN can turn an insulating oxide or halide with moments into a metal.", "The magnetic orders were compared without spin–orbit coupling, which is strong on Pt, and can change which is lowest.", "r²SCAN can give a metal moments that are too large, or that the real one lacks, and can choose the wrong order."], "caution": "Some of these results are doubtful; see the notes after them.", "structure": {"cell": {"a": 9.88, "c": 11.34}, "sites": [["Sr", "18f", 0.0409, 0.2696, 0.2014], ["Pt", "3a", 0, 0, 0], ["Pt", "3b", 0, 0, 0.5], ["O", "18f", 0.0266, 0.175, 0.9006], ["O", "18f", 0.0264, 0.1779, 0.405]], "relaxed_in": "r²SCAN", "starting_structure": "a calculated one from the Alexandria database"}, "values": {"conductivity_W_per_m_K": 5.1, "conductivity_by_axis_W_per_m_K": {"a": 5.6, "b": 5.6, "c": 4.0}, "isotopically_pure_conductivity_W_per_m_K": 5.1, "conductivity_in_100_nm_grains_W_per_m_K": 3.0, "conductivity_by_axis_within_one_100_nm_grain_W_per_m_K": {"a": 3.2, "b": 3.2, "c": 2.5}, "frequency_below_which_heat_is_carried_in_100_nm_grains_cm-1": {"50%": 56, "90%": 142}, "percent_of_heat_by_the_lowest_three_branches_in_100_nm_grains": 67, "lattice_thermal_diffusivity_mm2_per_s": 2.4, "isochoric_heat_capacity_MJ_per_m3_K": 2.15, "heat_carriers": {"median_free_path_nm": 64, "median_speed_km_per_s": 2.5, "median_lifetime_ps": 23, "percent_of_heat_capacity_that_carries_half_the_heat": 0.53}, "frequency_below_which_heat_is_carried_cm-1": {"50%": 43, "90%": 108}, "percent_of_heat_by_frequency_cm-1": {"0 to 20": 8, "20 to 40": 31, "40 to 60": 31, "60 to 80": 13, "80 to 100": 6, "100 to 120": 3, "120 to 140": 2, "140 to 160": 2, "over 160": 4}, "percent_of_heat_by_branch": {"1": 22, "2": 30, "3": 29, "4": 3, "5": 2, "6": 2, "7 to 60": 13}, "modes_that_carry_the_most_heat": [{"branch": 3, "at": "q = (1/5, 0, 0)", "equivalent_wavevectors": 6, "frequency_cm-1": 40, "speed_km_per_s": 5.0, "lifetime_ps": 42, "percent_of_heat": 9.0}, {"branch": 2, "at": "q = (1/5, 0, 0)", "equivalent_wavevectors": 6, "frequency_cm-1": 22, "speed_km_per_s": 2.7, "lifetime_ps": 100, "percent_of_heat": 6.4}, {"branch": 1, "at": "q = (1/5, 0, 0)", "equivalent_wavevectors": 6, "frequency_cm-1": 17, "speed_km_per_s": 2.2, "lifetime_ps": 110, "percent_of_heat": 4.4}, {"branch": 3, "at": "q = (0, 1/5, 1/5)", "equivalent_wavevectors": 6, "frequency_cm-1": 47, "speed_km_per_s": 4.7, "lifetime_ps": 28, "percent_of_heat": 4.3}, {"branch": 2, "at": "q = (1/5, 0, 1/5)", "equivalent_wavevectors": 6, "frequency_cm-1": 25, "speed_km_per_s": 2.6, "lifetime_ps": 75, "percent_of_heat": 3.5}, {"branch": 3, "at": "q = (1/5, 0, 1/5)", "equivalent_wavevectors": 6, "frequency_cm-1": 47, "speed_km_per_s": 4.7, "lifetime_ps": 23, "percent_of_heat": 3.5}, {"branch": 2, "at": "q = (0, 1/5, 1/5)", "equivalent_wavevectors": 6, "frequency_cm-1": 25, "speed_km_per_s": 2.7, "lifetime_ps": 57, "percent_of_heat": 2.8}, {"branch": 3, "at": "q = (0, 0, 1/5)", "equivalent_wavevectors": 2, "frequency_cm-1": 26, "speed_km_per_s": 4.3, "lifetime_ps": 62, "percent_of_heat": 2.5}], "heat_capacity_weighted_anharmonic_linewidth_percent_of_frequency": 2.0, "cubic_forces_at_classical_thermal_displacements_percent_of_harmonic": 16, "four_phonon_percent_of_heat_carrying_phonons_scattering": 4, "tunnelling_percent_of_conductivity": 6}, "ground_state": {"method": "r²SCAN", "program": "dft", "energy_above_hull_meV_per_atom": 63, "magnetic_order": "ferromagnetic"}, "notes_on_the_results": {"notes": ["Its phonons live so long that scattering by electrons, which is left out, may well dominate. So the conductivity may be several times too high, and fall too fast with temperature.", "The conductivity would be 4% higher without four-phonon scattering, and unchanged in the relaxation-time approximation.", "Our own correction for the longest sound waves, which phono3py's mesh samples poorly, gives 17% of the conductivity.", "The grains' walls are taken to scatter every phonon. The conductivity in grains includes 0.30 W/(m K) of tunnelling, which was calculated again with the walls' scattering added to the modes' widths. The values by axis within one grain include tunnelling.", "Tunnelling isn't calculated again for the mean values without four-phonon scattering and with one isotope of each element, but is held at 0.30 W/(m K).", "By the fitted force constants, the lowest optical mode at Γ is 82 cm⁻¹, with 44% of its kinetic energy on Pt (29% on Pt1 and 15% on Pt2), 41% on Sr and 15% on O (10% on O1); and the lowest mode of the waves that double the cell, at q = (1/2, 0, 1/2), is 49 cm⁻¹, with 53% of its kinetic energy on Sr, 32% on Pt (32% on Pt2) and 15% on O (13% on O2). A mode can be low because its atoms are heavy, so these shares needn't show which atom is held most loosely.", "A separate calculation of its harmonic spectrum, by frozen waves, found no imaginary mode at its own wavevectors.", "The remaining notes are on the crystal's structure and ground state.", "Spin–orbit coupling takes the ground state's density of states at the Fermi level from 0.61 to 0.30 per eV per atom. So large a change may come from a sharp peak, and is then unreliable.", "By the formula's charges, its Pt has four 5d electrons, and in an octahedron spin–orbit coupling usually leaves such an ion with no moment (J = 0). So the real crystal may well have no moments on Pt, and no order of them. In our tests K₂OsBr₆ and Ba₂YIrO₆ kept their moments even with the coupling, though both are really non-magnetic (Warzanowski et al., doi:10.1103/PhysRevB.108.125120, 2023; and Hammerath et al., arXiv:1707.06027, 2017)."]}, "run_times": {"this_property": ["Drawing of randomly displaced supercells: 2 s on 4 vCPUs (AMD EPYC).", "r²SCAN single point, 74 runs (spin-polarised): from 39 s (60 atoms, 18 k-points) to 5.3 min (100 atoms, 36 k-points) on 16 vCPUs (AMD EPYC), summing to 2.2 h.", "phono3py and FourPhonon, phonon Boltzmann transport with three-phonon scattering and randomly sampled four-phonon processes, after a fit of force constants to given forces (20 atoms, 375 three-phonon q-points): 5.2 min on 16 vCPUs (AMD EPYC).", "Together these used 37 vCPU-hours."]}}